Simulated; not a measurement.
{"formula": "TiCo2Pd", "space_group": "P4/mmm", "property": "optical response and colour of a metal", "method": {"name": "r²SCAN", "program": "dft", "known_error": "In our tests on 21 metals, its reflectance near 633 nm missed the measured one by 4 percentage points in the median, but by 19 to 28 in copper, TiN and AuAl₂, and in an earlier test by 38 in VN."}, "notes": ["The spectrum is that of independent particles, without local fields or spin–orbit coupling. The free electrons' damping isn't calculated, but taken as 0.1 eV. The transitions between bands are smeared by 0.1 eV, and their lifetimes, which would smooth peaks and dips, are left out.", "A reflectance is a flat surface's at normal incidence, and the colour is that of its mirror reflection in daylight. They and ε are means over polarisations. The film is free-standing and has that mean ε, and the sunlight is AM1.5G. The sphere is far smaller than the wavelength, and a value for a range is a mean over photon energy.", "These are the figures of the magnetic order that is given, and can change much with that order. The plasma energy and colour can be far off if the moments are false.", "The lowest plasmon is taken as the first energy at which ε₁ rises through zero with an ε₂ under 2, or under 5 if that zero is sharp. The strongest peak of energy loss can lie far higher. Over 8 eV ε₁ often grazes zero, so the plasmon can be many eV wide, and another zero could have counted. Its energy hasn't been tested against measurement.", "The remaining notes are on the crystal's structure and ground state.", "r²SCAN puts the magnetic metals Cr, Fe and Co too low in energy beside many of their compounds, so one that has been made can seem unstable, most of all where that element is among its competing phases.", "r²SCAN can give a metal moments that are too large, or that the real one lacks, and can choose the wrong order."], "values": {"unscreened_plasma_energy_of_free_electrons_eV": 3.93, "least_unscreened_plasma_energy_over_polarisations_eV": 3.86, "polarisation_of_plasmon_and_onset": "none, as they are those of the mean ε", "lowest_plasmon_eV": 11.11, "interband_onset_eV": null, "reflectance_percent": {"450 nm": 67, "550 nm": 65, "633 nm": 61, "650 nm": 61}, "permittivity_at_633_nm": {"ε1": 16, "ε2": 41}, "interband_ε2": {"0.5 eV": 23, "0.75 eV": 21, "1 eV": 18, "1.25 eV": 26, "1.5 eV": 35, "2 eV": 42, "3 eV": 20, "5 eV": 6.4}, "colour_CIELAB": {"L*": 84, "a*": -3, "b*": -2, "C*": 3}, "sunlight_absorbed_by_an_opaque_piece_percent": 40, "daylight_through_a_10_nm_film_percent": 8, "width_of_hyperbolic_range_eV": 0.0, "absorption_of_a_small_sphere_in_water_um2_per_um3": {"400 to 700 nm": 7.8, "700 to 1350 nm": 2.5}, "mean_interband_ε2_from_800_to_2500_nm": 24}, "structure": {"cell": {"a": 3.677, "c": 3.802}, "sites": [["Ti", "1a", 0, 0, 0], ["Co", "2e", 0, 0.5, 0.5], ["Pd", "1c", 0.5, 0.5, 0]], "relaxed_in": "r²SCAN", "starting_structure": "a calculated one from the Alexandria database"}, "ground_state": {"method": "r²SCAN", "program": "dft", "energy_above_hull_meV_per_atom": 60, "magnetic_order": "ferrimagnetic"}, "notes_on_the_results": {"notes": ["The free electrons' plasma energy is 3.93 eV (3.9 across c and 4.1 along c). The mean ε₁ first rises through zero at 0.63 eV, but with an ε₂ of 29 that is too damped to count as a plasmon. The lowest zero that is sharp, or has little loss, is the plasmon at 11.11 eV.", "Up to 8 eV, the mean ε₂ of the transitions between bands has a local peak of 46 at 2.2 eV. It is already over 1 at 0.3 eV, the lowest energy that is looked at, so no onset is given. A clear window, in which it stays under 1 just above the plasmon, is looked for only where the plasmon lies under 5 eV.", "The absorption of a small sphere of it in water has no strong, clear peak between 0.5 and 5 eV, but rises to 83 μm² per μm³ by 5 eV. The sphere's plasmon needs ε₁ near −3.5 and a small ε₂.", "From 2.28 eV to 2.33 eV, ε₁ is negative for one polarisation and positive for another. But to count as hyperbolic it has to be larger in size than ε₂ in both, and no such range is 0.05 eV wide. Within that stretch it comes nearest at 2.31 eV, where ε is 2.0 + 49i across c and −1.1 + 40i along c."]}, "run_times": {"this_property": ["r²SCAN single point with independent-particle optics (4 atoms, 3,888 k-points, 972-point k-mesh for the optics, 70 bands, k·p interpolation between the k-points, spin-polarised): 2.3 min on 4 vCPUs (Intel Xeon)."]}}